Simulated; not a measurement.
{"formula": "Ag2AsHSe4", "space_group": "P1", "property": "effective masses", "method": {"name": "r²SCAN without spin–orbit coupling or phonons, as the bare bands' conductivity masses, averaged over each edge's carriers at 300 K", "program": "The DFT code and BoltzTraP2 26.3.1"}, "notes": ["A carrier's mass is the harmonic mean over directions.", "The distance to the next band is the least at one k-point, among the states within 0.1 eV of the edge.", "Coordinates of k are in the reciprocal axes of the conventional cell.", "The remaining notes are on the crystal's structure and ground state.", "r²SCAN puts Cu's and Ag's filled d levels too high, so such a compound's gap is typically 0.6 to 1.1 eV too narrow, and can close."], "caution": "Some of these results are doubtful; see the notes after them.", "structure": {"cell": {"a": 5.835, "b": 5.991, "c": 6.68, "alpha": 114.75, "beta": 112.78, "gamma": 93.61}, "sites": [["Ag", "1a", 0, 0, 0], ["Ag", "1a", 0.1838, 0.8806, 0.58], ["As", "1a", 0.7534, 0.282, 0.5448], ["H", "1a", 0.5127, 0.4289, 0.1678], ["Se", "1a", 0.1454, 0.6012, 0.7913], ["Se", "1a", 0.399, 0.4199, 0.3287], ["Se", "1a", 0.6414, 0.207, 0.8148], ["Se", "1a", 0.7732, 0.9063, 0.2498]], "relaxed_in": "r²SCAN", "starting_structure": "a calculated one from the Alexandria database"}, "values": {"electron_mass_mₑ": 0.35, "electron_masses_by_direction_mₑ": {"at 18° from the normal to the bc plane": 0.24, "at 8° from b": 0.35, "at 18° from [10−1]": 0.64}, "electron_density_of_states_mass_mₑ": 0.38, "effective_density_of_conduction_states_at_300_K_per_cm3": 5.8e+18, "conduction_bottom_at": "Γ", "distance_to_the_next_conduction_band_eV": 1.17, "hole_mass_mₑ": 1.3, "hole_masses_by_direction_mₑ": {"at 12° from [111]": 0.78, "at 11° from [10−1]": 1.3, "at 12° from [1−11]": 3.1}, "hole_density_of_states_mass_mₑ": 2.0, "effective_density_of_valence_states_at_300_K_per_cm3": 6.9e+19, "valence_top_at": "near k = (−0.4, 0.41, 0.02)", "distance_to_the_next_valence_band_eV": 0.41}, "ground_state": {"method": "r²SCAN", "program": "dft", "energy_above_hull_meV_per_atom": 48, "magnetic_order": "none"}, "notes_on_the_results": {"notes": ["The gap of these bands, 0.81 eV, is well under HSE06's with spin–orbit coupling, 1.37, so a light band's mass is probably too light."], "on_the_method": {"known_error": "These bands' gap is far from HSE06's, which our tests don't cover, and a light band's mass can then be off by a factor of two or more."}}, "run_times": {"this_property": ["r²SCAN single point with band energies, 5 runs (8 atoms, 150 k-points): from 19 s (bands at 148 k-points) to 36 s (bands at 303 k-points) on 16 vCPUs (Intel Xeon), summing to 2.2 min.", "r²SCAN single point with band energies (8 atoms, 150 k-points, bands at 1 k-point): 21 s on 4 vCPUs (Intel Xeon).", "BoltzTraP2, band interpolation and Boltzmann transport (8 atoms, 3 bands, 685 irreducible k-points): 14 s on 4 vCPUs (AMD EPYC).", "Together these used 37 vCPU-minutes."]}}